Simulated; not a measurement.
{"step": "Ni(Me-amd)2* + H* → Ni(Me-amd)* + HMe-amd*", "covered_by": "H*, 4 in the cell, or 2.6 a nm²", "abbreviations": {"HMe-amd": "N,N'-dimethylacetamidine, C4H10N2", "Me-amd": "N,N'-dimethylacetamidinate, C4H9N2"}, "face": "NiSi(111)", "about": "Part of a network of reactions for the thermal atomic layer deposition of NiSi on itself. The slab was cut from the crystal at rev-vdW-DF2's lattice (a = 5.156, b = 3.364, c = 5.600 Å), and is 8.2 Å thick, with its lowest 57% of atoms held and Ni and Si outermost. In rev-vdW-DF2 it had the lowest surface energy, by only 1 to 3%, of 39 endings of 9 low-index faces that aren't polar, each in its smallest cell, at chemical potentials midway between those of the film's equilibria with its two neighbouring solids. In rev-vdW-DF2's tests of this slab with Cl, CO and an adatom, a finer k-mesh than the energies' moved an energy of adsorption by up to 0.01 eV (0.8%), a wider cell (where the site was the same) by 0.009 eV (0.7%), and more held layers by 0.03 eV (2.3%), where the percentages are of those energies' mean size.", "method": "Plane-wave PAW DFT in our DFT code. rev-vdW-DF2 made the structures and vibrations, from starts that learned potentials proposed, and r²SCAN+rVV10, optB88-vdW and RPBE are single points on those structures. optB88-vdW is close kin to rev-vdW-DF2, so their agreement shows little. RPBE has no dispersion, so it binds large fragments too weakly, to the slab and to each other. A star marks what is adsorbed. Energies are electronic, with no zero-point energy unless they say so. PET-MAD ran with D3 dispersion. The slab is Ni56Si64, with its lowest 68 atoms held, in a cell of 1.54 nm² by 27.5 Å, with a dipole correction. Its k-mesh is 2×2 shifted for structures and 3×3 shifted for energies, which are extrapolated from a Gaussian smearing of 0.2 eV. Each energy had a search for lower electronic states. rev-vdW-DF2's also tested for a magnet, and the other methods have spin only where it found one. In a bond or a structure the slab's atoms are marked (s) and the layer's (l), and z is from the slab's highest atom under the layer alone. Atoms count as bonded within 1.22 times the sum of their covalent radii plus 0.1 Å, and hollows of different stacking aren't told apart. Wavenumbers are with the slab held still, so by the reduced mass the stretch of a bond to one of its atoms is too low, by up to about half where that atom is much the lighter. The layer is held still too, so the stretch of a heavy atom's bond to one of its light atoms can be several times too low. The layer's copies are spectators, and whatever the equation names is added to them. Every structure has that same count, which stay whole on the slab but are arranged anew, and its energy is taken against the layer alone, as its own search arranged it, which needn't be the lowest way. What is added can squeeze the spectators into the rest of a small cell, which can cost more than on a wide face at this coverage. Only a metal atom that is added, bare or in a complex, may bond to spectators, and not if one of its ligands is their like. Any other bond to one counts as another species, and so as another step. Whether such a layer would form, or last at a process's temperature, isn't tested here. Each reactant and product is at its lowest found, in a cell of its own with the whole layer. But Ni(Me-amd)2* was sought by landing the free molecule, so a lower form may lie behind a barrier. A path may pass through such a form, and the values still count from the given one.", "the_layer_alone_in_rev-vdW-DF2": {"copies_by_their_bonds": {"H to 1 Si": 4}}, "search": "The learned potential PET-MAD began 32 scans, tried tops in 64 further arrangements of the spectators, and refined the lowest. DFT tried 2 of its lowest paths, and a lower one may exist. Moves between sites, of the spectators too, are taken to be faster than the step.", "known_errors": ["Against 15 barriers of small molecules on Ru, Rh, Ir and NiAl, derived from measurements (three are those of functionals that match molecular beams, one of them RPBE), the mean absolute error was 0.41 eV (46% of the mean size) in rev-vdW-DF2, 0.50 (55%) in r²SCAN+rVV10, 0.35 (39%) in optB88-vdW and 0.16 (18%) in RPBE. On average rev-vdW-DF2 put the 7 from the gas 0.56 eV (77%) too low, the 5 splittings on the surface 0.29 eV (31%) too low and the 3 recombinations 0.28 eV (22%) too high. In rev-vdW-DF2, 29 differences between them of over 0.2 eV (0.87 on average) were 58% off, and 86% had the right sign. So rev-vdW-DF2 missed our pass mark (0.2 eV and 25%, with differences under 50% off and 85% right in sign). RPBE met it. Trends between faces are barely tested. No measured case had a halogen, a precursor or a large ligand, or was on Mo or a silicide.", "In all 26 whole reactions that were checked against tabulated enthalpies (of metal halides, carbonyls and RuO₄), all four methods put the way from the gaseous precursor to the film too far uphill, by a mean 1.6 to 1.9 eV a molecule (47% to 57% of the mean size). Their spread doesn't show this error, and how it's shared among the steps is unknown.", "That check is of clean faces. Among spectators only two values were checked, water's binding among O on Ru and CO's barrier to burning among O on Rh (with 0.44 of a layer, against the measured 0.5), and the mean absolute error was 0.18 eV (20% of the mean size) in rev-vdW-DF2, 0.33 (37%) in r²SCAN+rVV10, 0.18 (21%) in optB88-vdW and 0.27 (30%) in RPBE. These are too few for a pass.", "A lower arrangement may exist. A fragment that is no step's reactant has seldom had such a start.", "Of 161 random states and tops on covered faces, a search twice as long from another seed found one lower by over 0.1 eV for 29 (18%), by 1.12 eV at most, and only a higher one for 25. It found one for 1 of the 2 that had none.", "In 14 random cases with no spin in the narrower cells, VASP's r²SCAN+rVV10 gave the saddles' heights over their two ends within 0.008 eV of this program's on average (1.0% of their mean size), and 0.04 eV at worst."], "outcome": "The top is a saddle that was converged on DFT's forces, with a negative curvature along its mode. DFT relaxations from its two sides gave the structures before and after it. Those could stop at 0.05 eV/Å, so either may be a shelf and no true minimum.", "top_above_the_reactants_eV": {"covered": {"rev-vdW-DF2": 1.14, "r²SCAN+rVV10": 1.28, "optB88-vdW": 1.25, "RPBE": 1.13, "range": "0.15 eV, 13% of their mean size (0.14 eV without RPBE)"}, "clean": {"rev-vdW-DF2": 1.67, "r²SCAN+rVV10": 1.92, "optB88-vdW": 1.73, "RPBE": 1.53}}, "rise_of_the_top_from_the_clean_face_eV": {"rev-vdW-DF2": 0.23, "r²SCAN+rVV10": 0.18, "optB88-vdW": 0.26, "RPBE": 0.49, "range": "0.31 eV, 107% of their mean size (0.08 eV without RPBE)", "signs": "agree"}, "rates": {"about": "By transition-state theory, at kT/h over the highest in free energy of the top and the two sides, with no tunnelling, diffusion or count of equivalent paths. Where two fragments meet, a constant is per site, and is to be multiplied by both coverages. The adsorbate's atoms vibrate harmonically on a rigid slab, with imaginary modes and those under 50 cm⁻¹ raised to that, which understates the entropy of what is loosely bound. They leave out the layer's own vibrations and the entropy of its arrangements. The products apart have no energy here, so no rise to them is counted.", "°C": [200, 300, 400], "forward": {"rev-vdW-DF2_zero_point_change_to_the_top_eV": -0.08, "rev-vdW-DF2_prefactor_over_the_top_at_300_°C_per_s": "1.1e+13", "log10_rate_constant_per_s": {"rev-vdW-DF2": [1.8, 3.8, 5.2], "r²SCAN+rVV10": [0.2, 2.5, 4.1], "optB88-vdW": [0.6, 2.8, 4.4], "RPBE": [1.9, 3.9, 5.3], "range": [1.7, 1.4, 1.2], "range_without_RPBE": [1.6, 1.3, 1.1]}}}, "in_rev-vdW-DF2": {"apart": {"Ni(Me-amd)2*": "Ni to 1 Ni and 3 Si; N to 1 Si (×2)", "H*": "H to 1 Si"}, "along_the_path": {"before": {"eV_against_the_top_on_the_structures_mesh": -0.88, "parting_Ni1–N6_Å": 1.94, "forming_N6–H32_Å": 2.85, "bonded": "Ni to 1 Ni and 3 Si; N to 1 Si (×2); H to 1 Ni"}, "top": {"eV_against_the_top_on_the_structures_mesh": 0.0, "parting_Ni1–N6_Å": 2.11, "forming_N6–H32_Å": 1.32, "bonded": "Ni to 1 Ni and 3 Si; N to 1 Si (×2)"}, "after": {"eV_against_the_top_on_the_structures_mesh": -0.33, "parting_Ni1–N6_Å": 3.11, "forming_N6–H32_Å": 1.03, "bonded": "Ni to 3 Si; N to 1 Si (×2)"}}, "at_the_top": {"bonds_to_the_slab_Å": {"Ni1–Si(s)": [2.18, 2.26, 2.46], "Ni1–Ni(s)": [2.78], "N12–Si(s)": [1.93], "N27–Si(s)": [1.82]}, "own_bonds_Å": {"Ni1–N6": 2.11, "C2–N6": 1.47, "N6–C7": 1.37, "C7–C8": 1.5, "C7–N12": 1.33, "N12–C13": 1.46, "Ni1–N21": 1.96, "C17–N21": 1.46, "N21–C22": 1.31, "C22–C23": 1.51, "C22–N27": 1.38, "N27–C28": 1.48, "N6–H32": 1.32}, "bader_charge_e": -1.15, "bader_charges_e": {"Ni1": -0.04, "C2": 0.32, "N6": -1.03, "C7": 0.96, "C8": 0.02, "N12": -1.34, "C13": 0.32, "C17": 0.31, "N21": -1.12, "C22": 1.0, "C23": 0.01, "N27": -1.4, "C28": 0.31}, "work_function_eV": {"the_layer_alone": 4.91, "with_it": 3.19}, "wavenumbers_cm-1": "1149i 46 66 73 80 87 104 118 134 150 158 173 181 185 207 209 213 226 233 238 246 271 281 297 330 354 375 382 401 424 507 517 544 555 584 654 788 824 915 962 972 995 1007 1021 1022 1057 1065 1078 1086 1104 1107 1112 1128 1143 1144 1187 1305 1339 1348 1356 1366 1376 1403 1403 1405 1414 1417 1421 1425 1434 1436 1437 1443 1445 1453 1456 1486 1539 2884 2886 2904 2929 2939 2939 2940 2951 2970 2990 2995 2999 2999 3016 3019 3021 3060 3061", "to_the_nearest_spectators_Å": ["H15–H(l) 2.60", "C7–H(l) 2.61", "H18–H(l) 2.69"], "structure_Å": "Ni1 0.00 0.00 0.90; C2 1.44 -1.69 3.01; H3 0.70 -1.45 3.79; H4 2.38 -2.03 3.46; H5 1.05 -2.50 2.38; N6 1.64 -0.53 2.12; C7 2.20 0.61 2.63; C8 2.85 0.63 3.98; H9 3.17 -0.38 4.27; H10 2.15 0.99 4.75; H11 3.73 1.29 3.99; N12 2.17 1.70 1.87; C13 2.71 2.95 2.41; H14 2.42 3.08 3.46; H15 2.28 3.78 1.83; H16 3.80 2.99 2.31; C17 -1.97 0.72 2.89; H18 -2.97 1.00 2.49; H19 -1.31 1.58 2.72; H20 -2.06 0.54 3.97; N21 -1.42 -0.44 2.18; C22 -1.95 -1.61 2.41; C23 -3.08 -1.76 3.41; H24 -2.73 -1.63 4.45; H25 -3.57 -2.73 3.32; H26 -3.84 -0.98 3.22; N27 -1.51 -2.75 1.78; C28 -1.55 -3.98 2.59; H29 -1.34 -3.75 3.65; H30 -0.77 -4.67 2.23; H31 -2.52 -4.52 2.52; H32 2.41 -1.04 1.18; Ni(s) -0.67 -1.30 -1.46; Si(s) -1.49 0.80 -0.58; Si(s) 1.58 1.67 0.02; Si(s) 1.33 -0.92 -0.56; Si(s) -1.23 -3.02 0.01; H(l) 3.01 6.25 1.45; H(l) 4.55 0.45 1.52; H(l) -2.77 3.46 1.45"}}, "notes": ["Some of the clean face's values are from a cell of another width."], "run_times": ["a search for a fragment's layers with the learned potential PET-MAD (157 atoms): 5,716 s on 16 vCPUs (Intel Xeon).", "anneals by molecular dynamics, and relaxations with a learned potential, and not DFT (124 atoms): 100 s on one shared H100.", "relaxations with a learned potential, and not DFT (124 atoms): 1 s on one shared H100.", "rev-vdW-DF2 relaxation of a slab in our DFT code, 4 runs (124 atoms): 77 to 171 s each on 16 vCPUs (AMD EPYC, Intel Xeon).", "rev-vdW-DF2 single point on a slab in our DFT code, with a search for lower electronic states, 3 runs (124 atoms): 57 to 465 s each on 16 vCPUs (AMD EPYC, Intel Xeon).", "a search for a fragment's poses with the learned potential PET-MAD (151 atoms): 2,340 s on 16 vCPUs (Intel Xeon).", "a search for a step's saddles with the learned potential PET-MAD, 2 runs (152 to 156 atoms): 4,085 to 5,557 s each on 16 vCPUs (AMD EPYC, Intel Xeon).", "a search for a fragment's poses among spectators with the learned potential PET-MAD (155 atoms): 2,159 s on 16 vCPUs (Intel Xeon).", "rev-vdW-DF2 search for a saddle and its ends in our DFT code, with the learned potential PET-MAD choosing the steps (156 atoms): 1,992 s on 16 vCPUs (Intel Xeon).", "r²SCAN+rVV10 single point on a slab in our DFT code, with a search for lower electronic states, 2 runs (124 to 156 atoms): 301 to 1,271 s each on 16 vCPUs (Intel Xeon).", "optB88-vdW single point on a slab in our DFT code, with a search for lower electronic states, 2 runs (124 to 156 atoms): 85 to 97 s each on 16 vCPUs (AMD EPYC).", "RPBE single point on a slab in our DFT code, with a search for lower electronic states, 2 runs (124 to 156 atoms): 75 to 105 s each on 16 vCPUs (AMD EPYC, Intel Xeon).", "a run of our DFT code that needed more memory (156 atoms): 648 s on 16 vCPUs (AMD EPYC).", "rev-vdW-DF2 single point on a slab in our DFT code, with a search for lower electronic states (156 atoms): 288 s on 32 vCPUs (AMD EPYC).", "rev-vdW-DF2 force constants of an adsorbate by finite differences in our DFT code, 6 runs (156 atoms): 868 to 3,746 s each on 16 vCPUs (AMD EPYC, Intel Xeon)."]}